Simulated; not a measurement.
{"material": "amorphous Ti₈₄Pb₈W₈ oxide", "nominal_atomic_percent": {"O": 66.67, "Pb": 2.67, "Ti": 28.0, "W": 2.67}, "how_its_cells_were_made": "The learned potential PET-MAD-S 1.6 cooled 6 melts of about 100 atoms (starting temperature 2800 to 3400 K) at 63 to 75 K/ps, with its pressure corrected to DFT's, to 45% of their starting temperature, and then to 300 K in a few ps. VASP, in r²SCAN+rVV10 without spin, then relaxed each glass's atoms and volume at 0 K. Springs kept the hot anions from pairing. So fast a quench leaves more disorder than a real glass has, and the composition may really crystallise or unmix.", "cell": "Number 4 of 6. One cell's values scatter about the glass's.", "atoms_in_the_cell": {"O": 68, "Pb": 3, "Ti": 28, "W": 3}, "structure": {"method": "A learned potential's quench, last relaxed in r²SCAN+rVV10 by our DFT code.", "cubic_cell_side_angstrom": 10.575, "positions_angstrom": {"O": [[5.73, 8.43, 1.42], [9.1, 9.55, 4.92], [3.83, 5.57, 3.77], [7.04, 7.02, 10.01], [6.96, 5.9, 7.79], [0.99, 3.03, 7.95], [3.1, 3.61, 5.97], [7.11, 8.01, 6.16], [3.83, 5.85, 8.15], [4.63, 0.26, 9.22], [9.38, 0.44, 1.35], [5.51, 8.32, 8.41], [6.3, 1.87, 0.64], [2.03, 1.12, 9.53], [10.34, 3.62, 2.57], [5.63, 10.23, 6.57], [6.06, 4.21, 9.77], [8.86, 6.5, 5.03], [0.22, 7.5, 6.05], [4.46, 9.06, 3.69], [1.49, 9.74, 0.76], [7.36, 1.92, 6.18], [0.42, 8.87, 2.8], [7.24, 10.31, 1.74], [1.11, 5.37, 4.28], [0.12, 3.01, 10.46], [8.07, 4.69, 3.16], [6.23, 6.99, 4.0], [2.19, 4.47, 9.67], [7.51, 6.29, 1.52], [10.12, 6.29, 1.88], [1.58, 5.46, 6.95], [10.29, 0.77, 3.51], [9.97, 1.29, 6.6], [9.7, 5.42, 7.66], [8.71, 3.14, 8.26], [5.2, 5.16, 6.04], [4.14, 3.04, 8.24], [9.08, 7.91, 8.07], [3.86, 2.51, 0.23], [5.62, 1.35, 2.96], [9.72, 3.84, 5.42], [5.97, 3.36, 4.26], [6.7, 10.03, 4.16], [7.98, 10.09, 7.63], [2.14, 4.38, 1.56], [3.98, 10.52, 1.28], [4.39, 7.71, 6.09], [9.18, 0.84, 9.42], [1.18, 6.95, 10.17], [9.49, 8.49, 0.1], [5.79, 4.26, 1.78], [2.39, 0.15, 3.87], [0.39, 9.88, 8.34], [3.19, 8.77, 9.62], [8.08, 1.65, 3.78], [2.17, 0.81, 6.63], [4.29, 6.17, 0.33], [1.42, 1.73, 1.65], [4.53, 1.48, 5.34], [2.13, 7.12, 1.87], [3.24, 3.0, 3.6], [1.07, 2.51, 4.59], [8.36, 2.92, 1.2], [6.72, 1.39, 8.81], [8.33, 8.34, 2.67], [9.11, 5.14, 10.14], [7.28, 9.68, 9.95]], "Pb": [[1.79, 7.7, 7.92], [7.55, 4.42, 6.03], [2.46, 7.62, 4.09]], "Ti": [[5.22, 6.6, 7.35], [10.12, 2.13, 1.39], [9.04, 4.85, 1.59], [7.41, 8.29, 0.92], [10.12, 4.01, 8.84], [5.39, 10.01, 2.44], [8.6, 10.27, 3.24], [0.97, 1.11, 7.82], [8.94, 8.18, 6.05], [5.96, 5.54, 0.42], [6.24, 1.21, 4.81], [5.71, 8.47, 5.06], [2.15, 2.94, 0.27], [0.11, 5.66, 5.88], [9.79, 2.13, 4.92], [2.51, 5.96, 0.5], [2.76, 1.58, 4.98], [8.34, 6.38, 8.86], [7.72, 0.82, 0.21], [7.84, 6.63, 3.42], [6.7, 2.86, 2.36], [2.78, 4.24, 7.84], [8.31, 1.42, 7.67], [0.41, 7.79, 1.2], [1.48, 3.9, 3.33], [9.34, 9.51, 9.11], [5.27, 2.56, 9.57], [1.14, 10.54, 2.6]], "W": [[2.98, 10.3, 10.38], [6.02, 10.01, 8.29], [4.35, 4.19, 4.7]]}}, "density": {"method": "The volume that VASP's r²SCAN+rVV10 gave after the learned potential's quench.", "known_error": "It was 4% from the measured density (root mean square) in 45 oxide glasses and dense films.", "g_per_cm3": 5.06}, "thermal_conductivity": {"method": "Calculated by the harmonic theory of Allen and Feldman, in r²SCAN+rVV10 without spin, by our plane-wave PAW DFT code. That relaxed the cell's atoms again at its volume, to 0.003 eV/Å, and found its force constants by perturbation theory, at 500 eV and Γ. They were interpolated to 4×4×4 wavevectors, with the long-ranged forces of the Born charges. A mode's diffusivity sums its couplings to the others by the heat flux, and we gave that sum's delta function a Gaussian's standard deviation of 1.2 meV, which is four spacings of the lower half of the modes. The modes have Bose–Einstein statistics, and the structure is frozen at every temperature. Anharmonicity, the long free paths of sound waves, any electrons' heat and a film's interfaces are left out.", "known_error": "It usually reads low, and it failed its check on films. For about 55 bulk oxide glasses at room temperature, it gave a median 0.8 of the measured value, and 0.65 to 1.1 for eight in ten. About a quarter of those were measured as diffusivities, which we multiplied by our own heat capacities. For 19 oxide and nitride films the median was 0.8 too, but that range was 0.5 to 1.6, and it predicted the changes between one laboratory's films no better than assuming none. In–Zn and In–Ga–Zn oxides read 0.45 to 0.75, and no oxide of Hf or Zr could be checked. Other temperatures are nearly unchecked, and the cold values can be much lower still, as Si₃N₄'s was at 100 K.", "at_300_k_w_per_m_k": 1.07, "along_x_y_and_z_at_300_k_w_per_m_k": [1.02, 1.08, 1.1], "by_temperature_w_per_m_k": {"100 K": 0.479, "150 K": 0.701, "200 K": 0.864, "250 K": 0.982, "300 K": 1.07, "400 K": 1.17, "500 K": 1.23, "600 K": 1.27}}, "dielectric_response": {"method": "Perturbation theory in r²SCAN+rVV10 by our DFT code, on a shifted 2×2×2 mesh, with the ions' part from the harmonic modes at Γ. One soft mode can dominate that part in a cell.", "known_error": "These weren't themselves checked against measurements. In 356 oxide cells both constants were a median 2% above those of a method in VASP, whose static constant erred by about 25% against measured oxides. That one was 1.6 to 1.8 times too high for five of nine films with much La or Zr, and only 0.4 to 0.6 of the four highest measured constants, those of Nb₂O₅, SrTa₂O₆, LaLuO₃ and a bismuth borate.", "electronic_dielectric_constant": 5.75, "static_dielectric_constant": 32.4, "mean_born_charges_e": {"O": -2.65, "Pb": 3.68, "Ti": 5.38, "W": 6.21}}, "run_times": ["r²SCAN+rVV10 relaxation, perturbation theory with a field and Allen–Feldman sums in our DFT code (102 atoms): 632 s on 16 vCPUs (AMD EPYC)."]}